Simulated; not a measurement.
{"formula": "PbO", "space_group": "P4/nmm", "property": "point defect", "of": {"defect": "N on O's site"}, "method": {"name": "r²SCAN+rVV10 supercell at one k-point, searched from several starting structures in PBEsol, corrected for its size, and set against HSE06's band edges, with the energies of the states that are stable or nearly so from a larger supercell of 100 atoms", "program": "VASP 6.6.1, with our DFT code for the band edges and the permittivity, and pydefect 0.10.1 for the correction", "known_error": "Twenty-four acceptors' levels were 0.26 eV from measured ones on average, and mostly too deep; formation energies were 0.5 eV off for Schottky and Frenkel pairs, nearly all in halides, and a like calculation of neutral oxygen vacancies was 0.8 eV off; those tests had no larger supercell, with which 21 acceptors' error fell from 0.22 to 0.16 eV."}, "notes": ["Charges from +1 to −1 were calculated, in a supercell of 48 atoms whose images lie 10.2 Å apart. There, at one mean-value k-point, away from Γ, VASP relaxed eight defect structures with PBEsol, and then, with r²SCAN+rVV10, the best at each charge that the defect held. A relaxation stops, often at its first step in the second functional, once it is predicted to gain under 4 meV more in the first or 8 meV in the second, and that gain is counted. One that runs out of steps may have up to 50 meV left. The size correction (after Kumagai and Oba) uses a static permittivity of 8.5 to 19.5 by axis.", "N₂ and O₂ are taken as no richer than at 1000 K and 1 bar, and all else is at 0 K.", "Only the nearest neighbours are listed, so longer bonds may be left out.", "The remaining notes are on the crystal's structure and ground state.", "The gap in r²SCAN+rVV10 is typically 20 to 30% too narrow, by our tests."], "caution": "Some of these results are doubtful; see the notes after them.", "values": {"host_band_gap_eV": 1.89, "stable_charges": [0, -1], "further_charges_may_be_stable": true, "transition_levels": [{"charges": "0/-1", "above_valence_band_eV": null, "below_conduction_band_eV": null}], "formation_energy_with_fermi_level_at_valence_band_top_eV": {"0": null, "-1": 3.55}, "formation_energy_with_fermi_level_in_mid_gap_eV": 2.6, "growth_for_these_energies": {"favours_the_defect": "most", "chemical_potentials_from_elements_at_0_K_eV": {"N": -1.03, "O": -2.54}, "in_equilibrium_with": ["N₂ gas at 1000 K and 1 bar", "elemental Pb"]}}, "structure": {"origin_choice": 2, "cell": {"a": 3.979, "c": 5.012}, "sites": [["Pb", "2c", 0.25, 0.25, 0.2363], ["O", "2a", 0.75, 0.25, 0]], "relaxed_in": "r²SCAN+rVV10", "starting_structure": "a measured one from the Crystallography Open Database"}, "ground_state": {"method": "r²SCAN+rVV10", "program": "our DFT code", "energy_above_hull_meV_per_atom": 0, "magnetic_order": "none"}, "notes_on_the_results": {"notes": ["Aligned by the mean electrostatic potential, HSE06's valence-band top lies 0.26 eV below r²SCAN+rVV10's, and its conduction-band bottom 0.13 eV above r²SCAN+rVV10's, whose gap is 1.50 eV with the supercell's settings. These values leave out spin–orbit coupling, which narrows the ground state's gap by 0.05 eV. Unless it is said below, a deep level stays put while those edges move, so its depth changes by that edge's shift.", "With r²SCAN+rVV10, VASP also relaxed the states that are stable or nearly so in a larger supercell, of 100 atoms whose images lie 12.9 Å apart, and corrected them likewise. That changed their energies by −0.01 eV at −1. The results include those changes, while the structures and any other state's energy are the first cell's. Counting from the valence-band top, the first cell alone gave (0/−1) not settled.", "The level (0/−1) isn't settled: at a charge of 0, the search for a trapped hole found only one that has at most a quarter of its orbital on any one atom, and whose depth this method can't give. Such a carrier can still be a small polaron that one atom shares with its neighbours. By r²SCAN or r²SCAN+rVV10, with the self-interaction taken out, most that we examined had over two thirds of their orbital on seven atoms. It isn't known whether the defect can turn positive.", "At a charge of −1, it has 4 Pb at 2.28 Å and 4 O at 2.89 Å, where O had 4 Pb at 2.32 Å and 4 O at 2.81 Å.", "These further numbers aren't settled. A state at a charge of 0 isn't counted, since a carrier might trap itself more deeply. If it is counted, then by r²SCAN+rVV10's own states, at +1, 0 and −1, (0/−1) lies 0.59 eV above the valence-band top. At a charge of 0 the search for a trapped hole found one that is bound by 0.64 eV, but only 24% of it lies on its leading atom. The distortion that traps the hole costs 0.27 eV, so that its light would peak at 0.98 eV.", "These numbers aren't settled, and are only for information. With the Fermi level at the valence-band top, the formation energy came out at 3.39 eV or less at a charge of 0. A bound isn't a run's energy, but that of the next charge with a weakly bound carrier added."]}, "run_times": {"this_property": ["Our DFT code, r²SCAN single point, 2 runs (4 atoms): 4 s (108 k-points) and 4 s (490 k-points) on 4 vCPUs (Intel Xeon).", "Our DFT code, r²SCAN single point with band energies, 3 runs (4 atoms): from 3 s (108 k-points, bands at 89 k-points) to 5 s (216 k-points, bands at 4 k-points) on 4 vCPUs, summing to 12 s.", "Our DFT code, HSE06 single point with band energies (4 atoms, 108 k-points, bands at 1 k-point): 11 s on 16 vCPUs (AMD EPYC).", "Our DFT code, r²SCAN DFPT Γ-point phonons, permittivity and Born charges with their ground state (4 atoms, 192 k-points, further k-points of its own for the field's response): 22 s on 4 vCPUs (AMD EPYC).", "pydefect, finite-size charge corrections, 13 runs: 2 to 5 s each on 4 vCPUs (AMD EPYC), summing to 43 s.", "Its runs, timed or not, include those on the perfect crystal, and any on an element, but not those behind its hull of competing phases."]}}